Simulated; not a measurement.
{"formula": "Rb2HgF4", "space_group": "I4/mmm", "property": "Raman spectrum", "method": {"name": "harmonic modes at Γ, from force constants, Born charges and Raman tensors by perturbation theory in r²SCAN, with Placzek's formula for a powder's areas at 532 nm and 300 K, off resonance", "program": "The DFT code, with our own scripts for the modes, their symmetries and their areas", "known_error": "In our tests on 40 insulators, half of 110 measured Raman lines were met within 1.4%, and nine in ten within 7%; the line of largest area was the one that is measured strongest in 8 of 10 crystals (whose spectra we took from memory), and no efficiency was set against a measured one."}, "notes": ["Strongest means of largest area. Widths aren't calculated, and a narrow line may stand taller.", "Only a few kinds of bond are examined in naming a mode's motion, so it may also stretch others.", "Wavevectors q are in the reciprocal axes of the conventional cell.", "The values leave out spin–orbit coupling.", "The remaining notes are on the crystal's structure and ground state.", "A real form can lie above another if it is made at high pressure or temperature. DFT can also misrank two forms, as r²SCAN puts rutile above anatase, and hcp Co above bcc.", "The gap of a halide in r²SCAN is typically 25 to 35% too narrow, by our tests.", "With spin–orbit coupling a gap in r²SCAN is usually too narrow, so it needn't be nearer the real one than the gap without."], "caution": "Some of these results are doubtful; see the notes after them.", "values": {"lines_allowed_by_symmetry": 4, "strongest_line_cm-1": 335, "strongest_line_percent_of_area": 89, "strongest_line_efficiency_1e-9_per_cm_per_sr": 94, "total_efficiency_1e-9_per_cm_per_sr": 110, "lines": [{"frequency_cm-1": 32, "symmetry": "Eg", "area_percent_of_strongest": null, "kinetic_energy_and_motion": "Rb 71%, F 29%"}, {"frequency_cm-1": 78, "symmetry": "Eg", "area_percent_of_strongest": 11, "kinetic_energy_and_motion": "F 71%, Rb 29%"}, {"frequency_cm-1": 114, "symmetry": "A1g", "area_percent_of_strongest": 2, "kinetic_energy_and_motion": "Rb 100%"}, {"frequency_cm-1": 335, "symmetry": "A1g", "area_percent_of_strongest": 100, "kinetic_energy_and_motion": "F 100%; stretches Rb–F"}], "optical_modes_by_where_symmetry_allows_them": {"Raman": "2A1g + 2Eg", "infrared": "3A2u + 4Eu", "neither Raman nor infrared": "B2u"}, "mean_electronic_permittivity": 2.37}, "structure": {"cell": {"a": 4.582, "c": 13.748}, "sites": [["Rb", "4e", 0, 0, 0.3594], ["Hg", "2a", 0, 0, 0], ["F", "4c", 0, 0.5, 0], ["F", "4e", 0, 0, 0.1631]], "relaxed_in": "r²SCAN", "starting_structure": "a calculated one from the Materials Project"}, "ground_state": {"method": "r²SCAN", "program": "dft", "energy_above_hull_meV_per_atom": 6, "magnetic_order": "none"}, "notes_on_the_results": {"notes": ["Its lines under 50 cm⁻¹ aren't counted among the strongest, in the shares or in the efficiencies. They lie close to the laser's own line, and their areas go nearly as the inverse square of an unsure frequency. As calculated, and in percent of the strongest line above 50 cm⁻¹, the area is 109 at 32 cm⁻¹.", "In the vibration at 335 cm⁻¹, with the largest move of an atom taken as 0.1 Å, the first-order changes of length include 0.00 to +0.10 Å for Rb–F (2.70 to 3.00 Å long, and changing most at 2.70).", "For the three strongest lines above 50 cm⁻¹, the sites with at least 15% of the kinetic energy are: F2 (100%) in the A1g line at 335 cm⁻¹; F2 (71%) and Rb (29%) in the Eg line at 78 cm⁻¹; Rb (100%) in the A1g line at 114 cm⁻¹. An element's sites are numbered in the structure's order.", "The lowest frequency is too near zero to tell whether the crystal would distort, since for such a vibration a real one under 25 cm⁻¹ can't be told from an imaginary one.", "An imaginary mode, Eu at 15i cm⁻¹, isn't Raman-active, and so isn't among the lines.", "Its harmonic spectrum, by frozen waves, has a mode of 60i cm⁻¹ at q = (1/2, 1/2, 0), so the crystal may distort at 0 K, and all of this is for the undistorted structure.", "The remaining notes are on the crystal's structure and ground state.", "The crystal lies 6 meV per atom above another structure of this formula, one from our own calculations in space group Cmce."]}, "run_times": {"this_property": ["r²SCAN DFPT Γ-point phonons, permittivity and Born charges with their ground state (7 atoms, 75 k-points, further k-points of its own for the field's response): 26 s on 4 vCPUs (AMD EPYC).", "r²SCAN DFPT Raman tensors and χ⁽²⁾ with their ground state (7 atoms, 4×4×4 k-mesh, further k-points of its own for the field's response): 18 s on 16 vCPUs (Intel Xeon).", "Together these used 6.5 vCPU-minutes."]}}